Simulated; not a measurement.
{"formula": "NiZrF6", "space_group": "Fm-3m", "property": "magnetic ground state among collinear orders", "method": {"name": "r²SCAN+U (U = 2.4 eV on Ni)", "program": "dft", "known_error": "On oxides and halides with a U in our tests, it told rightly whether a magnet has a net moment or is an antiferromagnet in 158 of 184, missed measured ordered moments by 0.3 μB on average, and gave an order to 10 of 11 that really have none. Its competing phases and elements may have used any of our builds. Put on one zero, their energies agreed within 0.13 meV per atom in nine of ten, but about one magnetic run in fifty ended in another state."}, "notes": ["The moments are spins alone, and a site's is that within a sphere whose radius is about 0.4 of its atom's shortest bond.", "In our tests on five chlorides and bromides, the gap in r²SCAN with a U was up to 1.5 eV too narrow. We have tested no fluoride, whose gap may be several eV too narrow."], "caution": "Some of these results are doubtful; see the notes after them.", "values": {"magnetic_order": "antiferromagnetic", "kind_of_order_is_decided_in_this_method": true, "net_moment_μB_per_formula_unit": 0.0, "site_moments_μB": {"Ni": [1.77, -1.77]}, "list_of_orders": [{"order": "the ground state's order (spins opposed in half of the Ni–Ni pairs at 5.66 Å)", "energy_meV_per_magnetic_atom": -2.0}, {"order": "spins opposed in 2/3 of the Ni–Ni pairs at 5.66 Å", "energy_meV_per_magnetic_atom": -0.2}, {"order": "parallel spins", "energy_meV_per_magnetic_atom": 0}, {"order": "no moments", "energy_meV_per_magnetic_atom": 3153}]}, "structure": {"cell": {"a": 8.011}, "sites": [["Ni", "4a", 0, 0, 0], ["Zr", "4b", 0.5, 0.5, 0.5], ["F", "24e", 0.249, 0, 0]], "relaxed_in": "r²SCAN+U (U = 2.4 eV on Ni)", "starting_structure": "a calculated one from the Materials Project"}, "ground_state": {"method": "r²SCAN+U", "program": "dft", "energy_above_hull_meV_per_atom": 23}, "notes_on_the_results": {"notes": ["By their coarse meshes of k-points, the list's energies can be several meV off.", "Spins are opposed in half of the Ni–Ni pairs at 5.66 Å and in all at 8.01 Å. The spins form alternating (111) layers, 4.6 Å apart.", "This is the lowest state found from four collinear starts. The list's distances and energies, per Ni, are from rougher runs with fewer k-points, on the structure relaxed from parallel spins. With the full k-points, and relaxed only where that promised a gain, this state lies 2.0 meV per Ni below parallel spins. Relaxing this order promised next to no gain, so its structure is the one to which the parallel start relaxed. In the list, the state at +3153 is a metal."]}}